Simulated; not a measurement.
{"formula": "TiSb", "space_group": "P6_3/mmc", "property": "Bader charges", "method": {"name": "r²SCAN, with Bader's analysis of the density", "program": "our DFT code", "known_error": "In our tests on over 100 crystals, our DFT code's and VASP's mean charges of an element differed by 0.01 e in the median, and by about 0.3 e at most, in perchlorates, where our DFT code's match a calculation with all the electrons."}, "notes": ["Sites are numbered by element in the order of the structure's list, and are given only where an element's atoms differ by 0.05 e or more.", "A Bader charge is not an oxidation state: in a salt it's usually smaller, and in an alloy it also counts how the atoms share the space.", "Our own script averages the atoms' charges, and gives any maximum of the density on a bond between two like atoms of a non-metal or metalloid to those atoms.", "Electrons between the atoms, as in an electride, count as an atom's unless the density has a maximum there.", "The values leave out spin–orbit coupling.", "The remaining notes are on the crystal's structure and ground state.", "A crystal with this formula and space group has been made, but this one began from another, predicted structure, and needn't have the same arrangement of atoms."], "caution": "The crystal's structure or ground state is in some doubt; see the notes after the results.", "structure": {"cell": {"a": 3.939, "c": 12.999}, "sites": [["Ti", "4f", "1/3", "2/3", 0.6201], ["Sb", "2a", 0, 0, 0], ["Sb", "2c", "1/3", "2/3", 0.25]], "relaxed_in": "r²SCAN", "starting_structure": "a calculated one from the Open Quantum Materials Database"}, "values": {"mean_charges_e": {"Ti": 1.29, "Sb": -1.29}, "charges_of_unlike_sites_e": {"Sb1": -1.36, "Sb2": -1.22}, "mean_basin_volumes_Å3": {"Ti": 11.9, "Sb": 31.7}}, "ground_state": {"method": "r²SCAN", "program": "our DFT code", "energy_above_hull_meV_per_atom": 57, "magnetic_order": "antiferromagnetic"}, "notes_on_the_results": {"notes": ["The remaining notes are on the crystal's structure and ground state.", "The crystal lies 57 meV per atom above another structure of this formula, a measured one (COD 1531830) in space group P6_3/mmc too but with its atoms arranged differently.", "Only some starts reach its moments, and DFT often gives such a metal moments that the real one lacks, so this one's may not be real."]}, "run_times": {"this_property": ["Our DFT code, r²SCAN single point with Bader charges (8 atoms, 676 k-points, spin-polarised): 3.1 min on 4 vCPUs (Intel Xeon)."]}}